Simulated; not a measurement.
{"formula": "CsY(SeO3)Cl2", "space_group": "P2_1/c", "property": "band gap", "method": {"name": "HSE06, without phonons or spin–orbit coupling, but for the values that name the coupling", "program": "dft", "known_error": "In our tests on crystals other than halides to which it gave 4 to 6 eV, HSE06 missed 14 measured band gaps by 0.4 eV on average, nearly always too narrow, and 28 edges of absorption by as much, either way."}, "notes": ["HSE06's band edges were sought on its k-mesh, at points where the ground state's bands lie at or near their edges, and where its own levels pointed to a narrower gap. So a place that symmetry doesn't fix is usually taken from those bands, and is only rough.", "Coordinates of k are in the reciprocal axes of the conventional cell."], "structure": {"cell": {"a": 6.623, "b": 6.933, "c": 17.593, "beta": 102.51}, "sites": [["Cs", "4e", 0.246, 0.2102, 0.0579], ["Y", "4e", 0.1388, 0.67, 0.2576], ["Se", "4e", 0.3611, 0.1785, 0.2948], ["Cl", "4e", 0.1262, 0.6907, 0.1071], ["Cl", "4e", 0.2342, 0.6383, 0.4108], ["O", "4e", 0.178, 0.1555, 0.7524], ["O", "4e", 0.1863, 0.5057, 0.7697], ["O", "4e", 0.4907, 0.6606, 0.2706]], "relaxed_in": "r²SCAN+rVV10", "starting_structure": "a calculated one from the Materials Project"}, "values": {"band_gap_eV": 5.96, "gap_type": "indirect", "valence_top_at": "near k = (0.15, 0.28, 0.29)", "conduction_bottom_at": "near k = (0.42, 0, −0.33)", "least_direct_gap_eV": 6.0, "least_direct_gap_at": "near k = (0.25, 0, 0)", "band_gap_with_spin_orbit_eV": 5.95}, "ground_state": {"method": "r²SCAN+rVV10", "program": "dft", "energy_above_hull_meV_per_atom": 3, "band_gap_eV": 4.92, "magnetic_order": "none"}, "notes_on_the_results": {"notes": ["The gap with spin–orbit coupling is HSE06's, less the 0.01 eV that the coupling takes from the gap in r²SCAN on this structure."]}, "run_times": {"this_property": ["HSE06 single point with band energies (32 atoms, 9 k-points, bands at 10 k-points): 59 s on 16 vCPUs (AMD EPYC).", "r²SCAN single point (32 atoms, 12 k-points): 20 s on 4 vCPUs (AMD EPYC).", "r²SCAN single point (32 atoms, 60 k-points): 21 s on 16 vCPUs (AMD EPYC).", "r²SCAN single point with band energies, 3 runs (32 atoms, 12 k-points): from 12 s (bands at 15 k-points) to 23 s (bands at 58 k-points) on 16 vCPUs (AMD EPYC), summing to 55 s.", "r²SCAN+SOC single point with band energies (32 atoms, 12 k-points, with a search for the band edges over many further k-points): 34 s on 16 vCPUs (AMD EPYC).", "Together these used 46 vCPU-minutes.", "Of these, the runs added for a study of the band edges with spin–orbit coupling (methods run: r²SCAN, r²SCAN+SOC) used 31 vCPU-minutes.", "A calculation may also rest on runs that weren't added for it."]}}